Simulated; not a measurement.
{"formula": "C7H13N3", "space_group": "P-1", "property": "band gap under pressure", "method": {"name": "r²SCAN+rVV10, from cells of slightly less and more volume with the shape and atoms relaxed, at 0 K", "program": "dft", "known_error": "In our tests of r²SCAN on nine mostly stiff crystals without moments, the gap's dE/d ln V was on average 1.0 eV from the measured one and its dE/dP 7 meV per GPa, though a soft crystal's error per GPa can be many times that."}, "notes": ["Its molecules, chains or layers are only weakly bound to one another, so the modulus, and any slope per GPa, is rough.", "The remaining notes are on the crystal's structure and ground state.", "In a crystal of molecules, the gap in r²SCAN+rVV10 was typically 35 to 45% narrower than by G₀W₀ in our tests."], "caution": "Some of these results are doubtful; see the notes after them.", "values": {"gap_slope_with_pressure_meV_per_GPa": 41.6, "gap_slope_with_log_volume_eV": -0.45, "least_direct_gap_slope_with_log_volume_eV": -0.79, "hydrostatic_bulk_modulus_GPa": 10.7}, "structure": {"cell": {"a": 5.659, "b": 8.366, "c": 8.379, "alpha": 68.2, "beta": 75.84, "gamma": 72.3}, "sites": [["C", "2i", 0.0134, 0.2732, 0.1567], ["C", "2i", 0.113, 0.255, 0.6725], ["C", "2i", 0.1683, 0.6679, 0.2991], ["C", "2i", 0.1768, 0.9507, 0.6772], ["C", "2i", 0.262, 0.657, 0.7733], ["C", "2i", 0.2769, 0.9643, 0.2107], ["C", "2i", 0.3067, 0.8006, 0.1616], ["H", "2i", 0.0629, 0.3362, 0.017], ["H", "2i", 0.1442, 0.2875, 0.2253], ["H", "2i", 0.1803, 0.2006, 0.799], ["H", "2i", 0.2026, 0.5499, 0.2611], ["H", "2i", 0.2403, 0.6252, 0.4222], ["H", "2i", 0.2096, 0.3591, 0.5901], ["H", "2i", 0.2387, 0.8415, 0.0373], ["H", "2i", 0.3532, 0.1325, 0.4991], ["H", "2i", 0.2821, 0.561, 0.7079], ["H", "2i", 0.3213, 0.9246, 0.3424], ["H", "2i", 0.376, 0.5895, 0.8793], ["H", "2i", 0.409, 0.0414, 0.1225], ["H", "2i", 0.5066, 0.7372, 0.1427], ["N", "2i", 0.0275, 0.0845, 0.197], ["N", "2i", 0.1898, 0.121, 0.5856], ["N", "2i", 0.3494, 0.8138, 0.6541]], "relaxed_in": "r²SCAN+rVV10", "starting_structure": "a measured one from the Crystallography Open Database"}, "ground_state": {"method": "r²SCAN+rVV10", "program": "dft", "energy_above_hull_meV_per_atom": 132, "band_gap_eV": 4.18, "magnetic_order": "none"}, "notes_on_the_results": {"notes": ["With 2% less and more volume (steps of 0.02 in ln V), and the shape and atoms relaxed, the pressure changes by +0.23 and −0.20 GPa, which is a bulk modulus of 10.7 GPa. Each 1% of volume changes a by 0.38%, b by 0.31% and c by 0.42%, and the angles too.", "The r²SCAN+rVV10 gap changes by +8 meV when squeezed and by −10 meV when stretched, so dE/d ln V is −0.45 eV and dE/dP is 41.6 meV per GPa.", "The least direct gap changes by +15 meV when squeezed and by −17 meV when stretched, so its dE/d ln V is −0.79 eV and its dE/dP is 74.1 meV per GPa.", "A slope of under 1 eV in the volume is within the method's error, so even its sign is unsure.", "The remaining notes are on the crystal's structure and ground state.", "Its volume ends 8% smaller than in the measured structure from which it began. The calculation leaves out thermal and zero-point expansion."]}, "run_times": {"this_property": ["r²SCAN+rVV10 relaxation in a fixed cell, 11 runs (46 atoms, 120 k-points): from 14 s (1 step) to 82 s (9 steps) on 16 vCPUs, summing to 6.4 min.", "r²SCAN+rVV10 single point with band energies, 3 runs (46 atoms, 36 k-points, bands at 77 k-points): 8 to 13 s each on 16 vCPUs, summing to 30 s.", "Together these used 1.8 vCPU-hours."]}}